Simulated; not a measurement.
{"formula": "TiTaCrRh", "space_group": "F-43m", "property": "optical response and colour of a metal", "method": {"name": "r²SCAN", "program": "dft", "known_error": "In our tests on 21 metals, its reflectance near 633 nm missed the measured one by 4 percentage points in the median, but by 19 to 28 in copper, TiN and AuAl₂, and in an earlier test by 38 in VN."}, "notes": ["The spectrum is that of independent particles, without local fields or spin–orbit coupling. The free electrons' damping isn't calculated, but taken as 0.1 eV. The transitions between bands are smeared by 0.1 eV, and their lifetimes, which would smooth peaks and dips, are left out.", "A reflectance is a flat surface's at normal incidence, and the colour is that of its mirror reflection in daylight. They and ε are means over polarisations. The film is free-standing and has that mean ε, and the sunlight is AM1.5G. The sphere is far smaller than the wavelength, and a value for a range is a mean over photon energy.", "The lowest plasmon is taken as the first energy at which ε₁ rises through zero with an ε₂ under 2, or under 5 if that zero is sharp. The strongest peak of energy loss can lie far higher. Over 8 eV ε₁ often grazes zero, so the plasmon can be many eV wide, and another zero could have counted. Its energy hasn't been tested against measurement.", "The remaining notes are on the crystal's structure and ground state.", "r²SCAN puts the magnetic metals Cr, Fe and Co too low in energy beside many of their compounds, so one that has been made can seem unstable, most of all where that element is among its competing phases."], "values": {"unscreened_plasma_energy_of_free_electrons_eV": 2.97, "lowest_plasmon_eV": 10.54, "interband_onset_eV": null, "reflectance_percent": {"450 nm": 63, "550 nm": 68, "633 nm": 61, "650 nm": 60}, "permittivity_at_633_nm": {"ε1": 17, "ε2": 43}, "interband_ε2": {"0.5 eV": 45, "0.75 eV": 58, "1 eV": 44, "1.25 eV": 54, "1.5 eV": 36, "2 eV": 46, "3 eV": 19, "5 eV": 14}, "colour_CIELAB": {"L*": 85, "a*": -5, "b*": 3, "C*": 5}, "sunlight_absorbed_by_an_opaque_piece_percent": 37, "daylight_through_a_10_nm_film_percent": 8, "absorption_of_a_small_sphere_in_water_um2_per_um3": {"400 to 700 nm": 8.8, "700 to 1350 nm": 3.0}, "mean_interband_ε2_from_800_to_2500_nm": 49}, "structure": {"cell": {"a": 6.171}, "sites": [["Ti", "4a", 0, 0, 0], ["Ta", "4b", 0.5, 0.5, 0.5], ["Cr", "4c", 0.25, 0.25, 0.25], ["Rh", "4d", 0.75, 0.75, 0.75]], "relaxed_in": "r²SCAN", "starting_structure": "a calculated one from the Alexandria database"}, "ground_state": {"method": "r²SCAN", "program": "dft", "energy_above_hull_meV_per_atom": 95, "magnetic_order": "none"}, "notes_on_the_results": {"notes": ["The mean ε₁ first rises through zero at 0.39 eV, but with an ε₂ of 58 that is too damped to count as a plasmon. The lowest zero that is sharp, or has little loss, is the plasmon at 10.54 eV.", "Up to 8 eV, the mean ε₂ of the transitions between bands has local peaks of 58 at 0.8 eV, 51 at 2.1 eV and 18 at 4.5 eV. It is already over 1 at 0.3 eV, the lowest energy that is looked at, so no onset is given. A clear window, in which it stays under 1 just above the plasmon, is looked for only where the plasmon lies under 5 eV.", "Between 0.5 and 5 eV, a small sphere of it in water absorbs with its most prominent peak at 3.88 eV, where its cross-section for each volume is 32 μm² per μm³ and ε is −1.1 + 12i. The sphere's plasmon needs ε₁ near −3.5 and a small ε₂."]}, "run_times": {"this_property": ["r²SCAN single point with independent-particle optics (4 atoms, 1,024 k-points, 68 bands, k·p interpolation between the k-points): 26 s on 4 vCPUs (Intel Xeon)."]}}